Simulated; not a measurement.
{"formula": "AgIn3P2Se2", "space_group": "P-4m2", "property": "point defect", "of": {"defect": "Sr on Ag's site"}, "method": {"name": "r²SCAN+rVV10 supercell at one k-point, searched from several starting structures in PBEsol, corrected for its size, and set against HSE06's band edges", "program": "VASP 6.6.1, with our DFT code for the band edges and the permittivity, and pydefect 0.10.1 for the correction"}, "notes": ["Charges from +1 to −1 were calculated, in a supercell of 64 atoms whose images lie 11.8 Å apart. There, at one mean-value k-point, away from Γ, VASP relaxed eleven defect structures with PBEsol, and then, with r²SCAN+rVV10, the best at each charge that the defect held. A relaxation stops, often at its first step in the second functional, once it is predicted to gain under 4 meV more in the first or 8 meV in the second, and that gain is counted. One that runs out of steps may have up to 50 meV left. The size correction (after Kumagai and Oba) uses a static permittivity of 10.3 to 11.2 by axis, from our DFT code's perturbation theory with r²SCAN. That functional gives this crystal a direct gap of only 0.47 eV, so the permittivity is a rough one, from a coarse k-mesh that avoids the points of high symmetry.", "Only the nearest neighbours are listed, so longer bonds may be left out.", "The remaining notes are on the crystal's structure and ground state.", "r²SCAN+rVV10 puts Cu's and Ag's filled d levels too high, so such a compound's gap is typically 0.6 to 1.1 eV too narrow, and can close."], "caution": "Some of these results are doubtful; see the notes after them.", "values": {"host_band_gap_eV": 0.94, "stable_charges": [1, 0], "transition_levels": [{"charges": "+1/0", "above_valence_band_eV": 0.93, "below_conduction_band_eV": 0.01, "kind": "shallow donor"}], "formation_energy_with_fermi_level_at_valence_band_top_eV": {"+1": 0.59, "0": 1.52}, "formation_energy_with_fermi_level_in_mid_gap_eV": 1.06, "growth_for_these_energies": {"favours_the_defect": "most", "chemical_potentials_from_elements_at_0_K_eV": {"Sr": -4.35, "Ag": 0.0}, "in_equilibrium_with": ["the phases into which the crystal would decompose, in its place", "elemental Ag", "solid AgP₂ from the Materials Project", "solid InP from the Materials Project", "solid AgIn₅Se₈ (structure by analogy)", "solid SrIn₂Se₄ from the Materials Project"]}}, "structure": {"cell": {"a": 4.175, "c": 12.172}, "sites": [["Ag", "1a", 0, 0, 0], ["In", "1d", 0, 0, 0.5], ["In", "2f", 0.5, 0.5, 0.2597], ["P", "2g", 0, 0.5, 0.3795], ["Se", "2g", 0, 0.5, 0.8686]], "relaxed_in": "r²SCAN+rVV10", "starting_structure": "a calculated one, made by putting other elements into a structure from the Materials Project or the Crystallography Open Database and relaxing it with the learned potential PET-OMat"}, "ground_state": {"method": "r²SCAN+rVV10", "program": "our DFT code", "energy_above_hull_meV_per_atom": 12, "magnetic_order": "none"}, "notes_on_the_results": {"notes": ["Aligned by the mean electrostatic potential, HSE06's valence-band top lies 0.33 eV below r²SCAN+rVV10's, and its conduction-band bottom 0.18 eV above r²SCAN+rVV10's, whose gap is 0.42 eV with the supercell's settings. Unless it is said below, a deep level stays put while those edges move, so its depth changes by that edge's shift.", "The level (+1/0) is shallow: no deeper state of its electron was found by a search that began in PBEsol, and a hydrogen-like model with a calculated band mass of 0.091 free-electron masses binds it by roughly 0.01 eV.", "At a charge of +1, it has 4 Se at 2.89 Å, where Ag had 4 Se at 2.63 Å.", "These energies put the crystal 12 meV per atom above its competing phases of other formulas, which is within the functional's error, so it is taken as level with them, which narrows the chemical potentials' range or fixes them.", "At a charge of −1 the extra electrons spread widely from each of the search's usual starting structures that settled in PBEsol, whose conduction band lies too low. So four distorted starting structures were relaxed again at a k-point where that band lies 0.66 eV higher. The lowest structure that kept those electrons localised was relaxed in r²SCAN+rVV10 at the usual k-point, and kept them there too.", "With the Fermi level at the valence-band top, the formation energy is 4.22 eV at a charge of −1. By these runs that charge is never stable, and in a larger cell the defect may not keep it."], "on_the_method": {"known_error": "Twenty donors' levels were 0.15 eV from measured ones on average, but the seven deeper than 0.1 eV were 0.4 off and the worst 1.4; formation energies were 0.5 eV off for Schottky and Frenkel pairs, nearly all in halides, and a like calculation of neutral oxygen vacancies was 0.8 eV off."}}, "run_times": {"this_property": ["Our DFT code, r²SCAN single point, 2 runs (8 atoms): 8 s (50 k-points) and 14 s (243 k-points) on 4 vCPUs (AMD EPYC).", "Our DFT code, r²SCAN single point with band energies, 2 runs (8 atoms, 128 k-points): 12 s (bands at 3 k-points) and 20 s (bands at 78 k-points) on 4 vCPUs (AMD EPYC).", "Our DFT code, HSE06 single point, 2 runs (8 atoms, 147 k-points): 49 to 68 s each on 16 vCPUs (AMD EPYC).", "Our DFT code, r²SCAN single point with band energies (8 atoms, 147 k-points, bands at 4 k-points): 12 s on 4 vCPUs (AMD EPYC).", "Our DFT code, r²SCAN DFPT permittivity and Born charges with their ground state (8 atoms, 36 k-points): 3.8 min on 4 vCPUs (AMD EPYC).", "Our DFT code, r²SCAN DFPT Γ-point phonons with their ground state (8 atoms, 36 k-points): 12 min on 4 vCPUs (AMD EPYC).", "pydefect, finite-size charge corrections, 11 runs: 2 to 3 s each on 4 vCPUs, summing to 26 s.", "Its runs, timed or not, include those on the perfect crystal, and any on an element, but not those behind its hull of competing phases."]}}